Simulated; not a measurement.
{"formula": "SiSe2", "space_group": "Ibam", "property": "refractive index and optical absorption", "method": {"name": "r²SCAN+rVV10 by independent particles, moved to HSE06's gap, without excitons, local fields, phonons or spin–orbit coupling", "program": "dft", "known_error": "In our tests on 54 crystals with direct gaps over 1.2 eV, it missed the refractive index measured below the gap by 3% on average, while Abbe numbers were about a quarter too high, and absorption near the edge was often only half the measured."}, "notes": ["Local fields would lower the index and the absorption most for light polarised perpendicular to its chains.", "The onsets share the error of HSE06's gap. In our tests on 150 semiconductors to which it gave 1 to 4 eV, HSE06 missed the measured gap by 0.3 eV on average, and was up to about 1 eV too narrow in ionic ones.", "Coordinates of k are in the reciprocal axes of the conventional cell.", "The remaining notes are on the crystal's structure and ground state.", "A real form can lie above another if it is made at high pressure or temperature. DFT can also misrank two forms, as r²SCAN puts rutile above anatase, and hcp Co above bcc.", "The gap in r²SCAN+rVV10 is typically 20 to 30% too narrow, by our tests."], "caution": "The crystal's structure or ground state is in some doubt; see the notes after the results.", "structure": {"cell": {"a": 5.998, "b": 9.571, "c": 5.849}, "sites": [["Si", "4a", 0, 0, 0.25], ["Se", "8j", 0.2146, 0.1244, 0]], "relaxed_in": "r²SCAN+rVV10", "starting_structure": "a measured one from the Crystallography Open Database"}, "values": {"refractive_index_at_long_wavelengths": 2.28, "electronic_permittivity": 5.21, "refractive_index_at_589_nm": 2.39, "refractive_index_at_589_nm_by_polarisation": {"along a": 2.29, "along b": 2.29, "along c": 2.57}, "birefringence_at_long_wavelengths": 0.257, "birefringence_at_589_nm": 0.284, "abbe_number": 17, "onset_of_direct_absorption_at_1_per_μm_eV": 3.44, "onset_above_band_gap_eV": 0.82, "onset_of_direct_absorption_at_10_per_μm_eV": 3.97, "direct_absorption_at_589_nm_per_μm": 0, "efficiency_of_an_ideal_solar_cell_0.5_μm_thick_by_direct_absorption_percent": 1.7}, "ground_state": {"method": "r²SCAN+rVV10", "program": "dft", "energy_above_hull_meV_per_atom": 15, "magnetic_order": "none"}, "notes_on_the_results": {"notes": ["Every transition is moved up by 0.63 eV, which makes the least direct gap 2.85 eV, as in HSE06. The band gap in HSE06 is 2.63 eV, and without phonons nothing is absorbed between the two.", "The transition across r²SCAN+rVV10's least direct gap, at the zone-boundary point k = (0, 1, 0), is weak: its Kane energy 2|p|²/m is 0.02 eV, as a mean over polarisations (0.00 along a, 0.00 along b and 0.05 along c). The first transition at that point whose mean Kane energy is 1 eV or more lies 1.59 eV higher.", "Direct absorption that is under 1 per μm, but can still matter in a thick piece, begins at the least direct gap of 2.85 eV.", "Some polarisation reaches 1 per μm at 3.25 eV, and at 3.56 eV all of them do, a spread of 0.31 eV. By axis, it is first reached at 3.48 eV along a, 3.25 eV along b and 3.56 eV along c.", "Up to 10 eV, the mean ε₂, smoothed, has peaks of 9.7 at 5.8 eV and 10 at 7.3 eV.", "Sunlight (AM1.5G) offers 4.8 mA/cm² above the band gap of 2.63 eV, of which a film 500 nm thick on a mirror, with no reflection at its front, absorbs 0.8. With only the radiative loss of a perfect absorber with that gap, a film's efficiency would be 1.7%.", "The remaining notes are on the crystal's structure and ground state.", "The crystal lies 15 meV per atom above another structure of this formula, one built by analogy with a form of SiS₂, in space group P2_1/c, whose strongest bonds, judged by their lengths, form layers."]}, "run_times": {"this_property": ["HSE06 single point with band energies (6 atoms, 4×4×4 k-mesh, bands at 2 k-points): 26 s on 16 vCPUs (AMD EPYC).", "r²SCAN+rVV10 single point with independent-particle optics, 2 runs (6 atoms, 5×5×5 k-mesh): 14 s (1 k-point for the optics, 12 empty bands) and 1.8 min (31 empty bands) on 4 vCPUs (AMD EPYC).", "Together these used 15 vCPU-minutes."]}}